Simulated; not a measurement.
{"reaction": "[RuO₂F(OH)(H₂O)] + HF ⇌ [RuO₂F₂(H₂O)₂]", "what": "Exchange of hydroxide, oxide or water for HF, to give Ru(VI) with 2 × fluoride, at a net charge of 0", "ligand": {"name": "fluoride", "as_a_neutral_molecule": "HF", "SMILES_without_its_movable_protons,_and_with_its_donors_numbered": "[F-:1]"}, "about": "An equilibrium in water at 25 °C and infinite dilution, of the sort that decides what wet etches, cleans and polishes dissolve and keep in solution. A complex here has one central atom, and is given in its lowest form found, with whatever number of bound waters that has. Ions and ligands are crossed to fill series, so many of these species would really precipitate, polymerise or react further, or form too slowly to be seen, and none of that is considered.", "series": ["Exchange of hydroxide, oxide or water for HF, to give M(VI) with 2 × fluoride, at a net charge of 0", "Exchange of hydroxide, oxide or water for L, with a charge of 0, to give Ru(VI) with 2 × L, at a net charge of 0", "Exchange of hydroxide, oxide or water for HF, to give Ru(VI) with n × fluoride, at a net charge of 0", "Exchange of hydroxide, oxide or water for HF, to give Ru(VI) with 2 × fluoride, at a net charge of q"], "method": {"solvent": "There are two models of the water, both inside a continuum. The fuller one gives each solute 12 explicit outer waters, beyond any that are bound to its centre. The other has no outer waters. The continuum has no hydrogen bonds, and hydrates small or highly charged ions too weakly, so without outer waters a reaction that neutralises charge is often too favourable by many powers of ten.", "structures": "The learned potential OrbMol-v2, with a cheap continuum and corrections from DFT, searched the number of bound waters, the donors, the protons' places, the shape and the conformation. The lowest forms were then relaxed in B3LYP-D4 by PySCF, in C-PCM water with SMD's radii, with def2-SVP on H to F, def2-TZVP on heavier atoms (less the main groups' f functions), and diffuse functions on N, chalcogens and halogens. They were ranked by their free energy in ωB97M-V, the main method, less 8 kJ/mol for each bound water, which is our estimate of its gain from outer waters. The lowest was given outer waters, as were any close second and any likely form with one or two more bound waters, which may last only among outer ones. The lowest of those was then taken, by that method and the potential's vibrations, or by DFT's own where those were in doubt. It's used in every method. The model with no outer waters uses the form from which that cluster was begun, which needn't be its own lowest. Except under its clusters, a species is described below as it is with no outer waters.", "outer_waters": "The learned potential searched about 250 arrangements of the outer waters on that form, and B3LYP-D4 relaxed the whole of the likeliest cluster in which the solute keeps its protons and ligands. Its vibrations are from one-sided differences of DFT's forces, less the potential's estimate of their anharmonic error. A solute X has the chemical potential of X(H₂O)₁₂, less that of (H₂O)₁₂ at a twelfth of the liquid's concentration. One minimum so stands for the liquid's many arrangements. Bound waters may come off as it relaxes, which leaves more than 12 outer ones, and those further ones are subtracted at water's own chemical potential. The solute's conformation isn't searched again among the waters, so it may keep an inner hydrogen bond that they would really open. A free ligand, or an ion with only water's ligands, usually has the mean of two or three independent searches. Any CCSD(T) value with outer waters is ωB97M-V's, plus what CCSD(T) changes in the reaction without them, in which each proton is for this counted as H₃O⁺ less H₂O. There is none if a species has another form among the waters.", "free_energies": "All methods share the terms for nuclear motion: a rigid rotor with B3LYP-D4's unscaled harmonic vibrations, from differences of its forces, with Grimme's free-rotor entropy for modes under about 100 cm⁻¹. Small imaginary wavenumbers, which waters' nearly free turns often give, count as real. The terms include the spin's multiplicity and the symmetry number, which for a complex and its clusters is that of its donors on the nearest ideal polyhedron, halved if it's chiral and its ligand isn't. A linear complex has the whole molecule's, if that is larger. Other forms, conformers and orbital degeneracy aren't counted. Solutes are at 1 mol/L, and water is the pure liquid.", "stand_ins": "So it searched again, with a closed-shell element standing in for the centre, for the outer waters of [RuO₂F(OH)(H₂O)], and for the outer waters of [RuO₂F₂(H₂O)]. DFT relaxed both results with the real element, and the second was taken if it was clearly lower or a new form.", "energies": "Final energies are single points by PySCF, in the def2-TZVPD basis with density fitting, in SMD's continuum of water at 25 °C, with SMD18's radii for Br and I and at least 2 Å for each metal. Elements past Kr have def2's scalar-relativistic core potentials, and there is no other relativity, no spin–orbit coupling and no counterpoise correction. The second continuum is C-PCM, with 1.2 times the van der Waals radii (1.32 Å for H, and at least 2.4 Å for metals) and no surface tensions. The values in a vacuum are on the same structures. There most ions with two or more negative charges don't bind their last electrons, which only the basis holds in. Open shells are unrestricted. Several fillings of the centre's open shell were tried where its levels lie close. ", "water": "With outer waters, a water molecule's chemical potential is the step from (H₂O)₁₂ to (H₂O)₁₃, by the means of about 16 searches of each. Without them, it's that of one molecule in the continuum, at 55.34 mol/L.", "properties": "Charges, spins and Wiberg's bond orders are of ωB97M-V's orbitals in SMD, in intrinsic atomic orbitals that are built on the free atoms' Hartree–Fock orbitals. The frontier levels are that calculation's too, where the lowest empty one is often a diffuse state, and the dipole is about the centre of mass.", "tests": "Of 464 species that were searched again with twice the starts, 13 came out over 14 kJ/mol lower with outer waters, which is 2.5 powers of ten in a constant, and 13 as much higher. The largest fall was 25 kJ/mol. Of 925 searches of outer waters on ions that had several, 1 ended over 25 kJ/mol above their middle one, or the lower of two. Such a stray is left out, but wouldn't be noticed in a complex with a ligand, which nearly always has only one. In 189 reactions with no outer waters, ωB97M-V/def2-QZVPPD was 2.9 kJ/mol from the main method on average (4.2% of their free energies' mean size). In 189 reactions with no outer waters, ωB97M-V by Psi4 was 0.9 kJ/mol from the main method on average (1.3% of their free energies' mean size).", "runs": "The runs below include those on rival forms, whose warnings needn't apply to the forms that are used."}, "results": [{"model": "with 12 outer waters", "equation": "[RuO₂F(OH)(H₂O)] + HF ⇌ [RuO₂F₂(H₂O)₂]", "known_error": "We found too few measured constants of this sort to check it. As a rough guide, this is the check of our binding constants. Against 553 binding constants that were measured, or follow from measured constants, ωB97M-V's values with 12 outer waters were 2.5 powers of ten off on average (50% of their mean size), with a mean error of +1.8.", "scatter": "Independent searches of one solute's outer waters scatter by about 6 kJ/mol, which here is a standard deviation of about 1.5 in the value.", "log₁₀ K of exchange": {"ωB97M-V": -0.7, "PBE0-D3(BJ)": -4.0, "r²SCAN-D4": -1.6}, "agreement": "The 3 methods agree in sign, and span 3.3. They share the structures and the model of the water, whose errors aren't in that spread."}, {"model": "with no outer waters", "equation": "[RuO₂F(OH)(H₂O)] + HF ⇌ [RuO₂F₂(H₂O)] + H₂O", "known_error": "We found too few measured constants of this sort to check it. As a rough guide, this is the check of our binding constants. Against 553 binding constants that were measured, or follow from measured constants, ωB97M-V's values with no outer waters were 9.3 powers of ten off on average (185% of their mean size), with a mean error of +9.3.", "log₁₀ K of exchange": {"ωB97M-V": -0.5, "PBE0-D3(BJ)": -0.9, "r²SCAN-D4": -0.2, "LC-ωPBE-D3(BJ)": 0.1}, "agreement": "The 4 methods differ in sign, and span 1.0. They share the structures and the model of the water, whose errors aren't in that spread.", "in_another_continuum": {"ωB97M-V in C-PCM": -1.4}}], "free_energy's_parts_kJ_per_mol": {"ωB97M-V energy in a vacuum": 4.3, "ωB97M-V SMD solvation": -10.4, "B3LYP-D4 nuclear motion, with spin and symmetry": 9.0, "total with no outer waters": 2.9, "ωB97M-V change to the model with outer waters": 1.3, "total with 12 outer waters": 4.2}, "species": [{"species": "[RuO₂F(OH)(H₂O)]", "spin": "triplet", "spins_tried": ["triplet", "singlet"], "ωB97M-V_⟨S²⟩": 2.01, "coordination_number": 5, "shape": "trigonal bipyramidal", "opposite_each_other": ["F and H₂O"], "bonds_to_the_centre": [{"donor": "F", "B3LYP-D4_lengths_Å": [1.933], "ωB97M-V_bond_orders": [0.45]}, {"donor": "O", "B3LYP-D4_lengths_Å": [1.709, 1.71], "ωB97M-V_bond_orders": [1.5, 1.5]}, {"donor": "OH", "B3LYP-D4_lengths_Å": [1.867], "ωB97M-V_bond_orders": [0.7]}, {"donor": "H₂O", "B3LYP-D4_lengths_Å": [2.115], "ωB97M-V_bond_orders": [0.29]}], "ωB97M-V_charges_e": {"Ru": 1.85, "F": -0.62, "O, on average": -0.53, "H₂O": 0.22, "OH": -0.38}, "ωB97M-V_spin_on_the_centre": 0.94, "most_positive_proton": {"on": "O", "ωB97M-V_charge_e": 0.454, "B3LYP-D4_bond_length_Å": 0.975}, "ωB97M-V_levels_eV": {"highest filled": -10.351, "lowest empty": -2.096}, "ωB97M-V_dipole_D": 8.6, "ωB97M-V_SMD_solvation_energy_kJ_per_mol": -100.8, "B3LYP-D4_zero_point_energy_kJ_per_mol": 124.2, "symmetry_number": 1, "searched": {"relaxations by the learned potential": 264, "constitutions ranked by DFT": 10, "forms that DFT began to relax": 13}, "other_forms": [{"form": "[RuOF(OH)₃]", "spin": "singlet", "shape": "trigonal bipyramidal", "donors": {"F": 1, "OH": 3, "O": 1}, "free_energy_above_it_with_no_outer_waters_kJ_per_mol": {"ωB97M-V": -6.4, "PBE0-D3(BJ)": -0.8, "r²SCAN-D4": -6.7, "LC-ωPBE-D3(BJ)": 3.6}}, {"form": "[RuO₂F(OH)(H₂O)]", "spin": "singlet", "shape": "trigonal bipyramidal", "donors": {"F": 1, "OH": 1, "O": 2, "H₂O": 1}, "free_energy_above_it_with_no_outer_waters_kJ_per_mol": {"ωB97M-V": 4.4, "PBE0-D3(BJ)": 11.0, "r²SCAN-D4": 7.0, "LC-ωPBE-D3(BJ)": 16.6}}], "forms_compared_with_outer_waters": {"about": "Each is from its own search, and as DFT left it. Their free energies are by ωB97M-V and the learned potential's vibrations, and are unsure by about 10 kJ/mol. ", "forms": [{"form": "[RuO₂F(OH)(H₂O)]", "spin": "triplet", "shape": "trigonal bipyramidal", "donors": {"F": 1, "O": 2, "H₂O": 1, "OH": 1}, "free_energy_kJ_per_mol": 0}, {"form": "[RuOF(OH)₃]", "spin": "singlet", "shape": "trigonal bipyramidal", "donors": {"F": 1, "OH": 3, "O": 1}, "free_energy_kJ_per_mol": 39}, {"form": "[RuOF(OH)₃(H₂O)]", "spin": "singlet", "shape": "octahedral", "donors": {"F": 1, "OH": 3, "O": 1, "H₂O": 1}, "free_energy_kJ_per_mol": 44}]}, "its_clusters_with_outer_waters": [{"hydrogen_bonds_given_to_the_outer_waters": 3, "hydrogen_bonds_taken_from_them": 3, "ωB97M-V_charge_on_them_e": 0.23, "B3LYP-D4_bonds_to_the_centre_Å": {"F": [1.97], "O": [1.71, 1.711], "OH": [1.864], "H₂O": [2.038]}, "ωB97M-V_chemical_potential_less_that_with_no_outer_waters_kJ_per_mol": -9.4}]}, {"species": "HF", "spin": "singlet", "most_positive_proton": {"on": "F", "ωB97M-V_charge_e": 0.511, "B3LYP-D4_bond_length_Å": 0.936}, "ωB97M-V_most_negative_donor's_charge_e": -0.51, "ωB97M-V_levels_eV": {"highest filled": -14.327, "lowest empty": 2.126}, "ωB97M-V_dipole_D": 2.17, "ωB97M-V_SMD_solvation_energy_kJ_per_mol": -17.9, "B3LYP-D4_zero_point_energy_kJ_per_mol": 23.4, "symmetry_number": 1, "searched": {"relaxations by the learned potential": 88, "constitutions ranked by DFT": 1, "forms that DFT began to relax": 1}, "its_clusters_with_outer_waters": [{"hydrogen_bonds_given_to_the_outer_waters": 1, "hydrogen_bonds_taken_from_them": 2, "ωB97M-V_charge_on_them_e": 0.17, "ωB97M-V_chemical_potential_less_that_with_no_outer_waters_kJ_per_mol": -12.1}, {"hydrogen_bonds_given_to_the_outer_waters": 1, "hydrogen_bonds_taken_from_them": 1, "ωB97M-V_charge_on_them_e": 0.16, "ωB97M-V_chemical_potential_less_that_with_no_outer_waters_kJ_per_mol": -9.1}, {"hydrogen_bonds_given_to_the_outer_waters": 1, "hydrogen_bonds_taken_from_them": 2, "ωB97M-V_charge_on_them_e": 0.17, "ωB97M-V_chemical_potential_less_that_with_no_outer_waters_kJ_per_mol": -8.6}]}, {"species": "[RuO₂F₂(H₂O)]", "spin": "triplet", "spins_tried": ["triplet", "singlet"], "ωB97M-V_⟨S²⟩": 2.009, "coordination_number": 5, "shape": "trigonal bipyramidal", "opposite_each_other": ["F and H₂O"], "bonds_to_the_centre": [{"donor": "F", "B3LYP-D4_lengths_Å": [1.877, 1.921], "ωB97M-V_bond_orders": [0.51, 0.47]}, {"donor": "O", "B3LYP-D4_lengths_Å": [1.694, 1.695], "ωB97M-V_bond_orders": [1.58, 1.57]}, {"donor": "H₂O", "B3LYP-D4_lengths_Å": [2.107], "ωB97M-V_bond_orders": [0.29]}], "ωB97M-V_charges_e": {"Ru": 1.9, "F, on average": -0.59, "O, on average": -0.47, "H₂O": 0.22}, "ωB97M-V_spin_on_the_centre": 0.95, "most_positive_proton": {"on": "O", "ωB97M-V_charge_e": 0.458, "B3LYP-D4_bond_length_Å": 0.975}, "ωB97M-V_levels_eV": {"highest filled": -10.644, "lowest empty": -2.244}, "ωB97M-V_dipole_D": 9.46, "ωB97M-V_SMD_solvation_energy_kJ_per_mol": -98.4, "B3LYP-D4_zero_point_energy_kJ_per_mol": 94.5, "symmetry_number": 1, "searched": {"relaxations by the learned potential": 264, "constitutions ranked by DFT": 16, "forms that DFT began to relax": 13}, "other_forms": [{"form": "[RuOF₂(OH)₂]", "spin": "singlet", "shape": "trigonal bipyramidal", "donors": {"F": 2, "O": 1, "OH": 2}, "free_energy_above_it_with_no_outer_waters_kJ_per_mol": {"ωB97M-V": 6.6, "PBE0-D3(BJ)": 16.3, "r²SCAN-D4": 12.5, "LC-ωPBE-D3(BJ)": 18.2}}, {"form": "[RuOF₂(OH)₂(H₂O)]", "spin": "singlet", "shape": "octahedral", "donors": {"F": 2, "OH": 2, "O": 1, "H₂O": 1}, "free_energy_above_it_with_no_outer_waters_kJ_per_mol": {"ωB97M-V": 20.1, "PBE0-D3(BJ)": 32.7, "r²SCAN-D4": 15.6, "LC-ωPBE-D3(BJ)": 37.3}}], "B3LYP-D4_harmonic_wavenumbers_cm⁻¹": "134 159 213 226 242 249 293 323 416 545 604 652 840 889 957 1606 3692 3764", "B3LYP-D4_atoms_Å": "Ru 0.000 0.000 0.000; F -1.477 0.477 -1.055; F -0.899 -1.662 0.350; O 1.418 -0.737 -0.567; O 0.166 0.399 1.638; O 0.765 1.861 -0.628; H 1.689 2.015 -0.359; H 0.256 2.626 -0.300", "forms_compared_with_outer_waters": {"about": "Each is from its own search, and as DFT left it. Their free energies are by ωB97M-V and the learned potential's vibrations, and are unsure by about 10 kJ/mol. ", "forms": [{"form": "[RuO₂F₂(H₂O)₂]", "spin": "triplet", "shape": "octahedral", "donors": {"F": 2, "O": 2, "H₂O": 2}, "free_energy_kJ_per_mol": 0}, {"form": "[RuO₂F₂(H₂O)]", "spin": "triplet", "shape": "trigonal bipyramidal", "donors": {"F": 2, "O": 2, "H₂O": 1}, "free_energy_kJ_per_mol": 24}, {"form": "[RuOF₂(OH)₂]", "spin": "singlet", "shape": "trigonal bipyramidal", "donors": {"F": 2, "O": 1, "OH": 2}, "free_energy_kJ_per_mol": 49}, {"form": "[RuOF₂(OH)₂(H₂O)]", "spin": "singlet", "shape": "octahedral", "donors": {"F": 2, "OH": 2, "O": 1, "H₂O": 1}, "free_energy_kJ_per_mol": 52}]}, "its_clusters_with_outer_waters": [{"its_form_in_this_cluster": {"form": "[RuO₂F₂(H₂O)₂]", "spin": "triplet", "shape": "octahedral", "donors": {"F": 2, "O": 2, "H₂O": 2}}, "hydrogen_bonds_given_to_the_outer_waters": 4, "hydrogen_bonds_taken_from_them": 2, "ωB97M-V_charge_on_them_e": 0.33, "B3LYP-D4_bonds_to_the_centre_Å": {"F": [1.951, 1.989], "O": [1.707, 1.708], "H₂O": [2.067, 2.187]}, "ωB97M-V_chemical_potential_less_that_with_no_outer_waters_kJ_per_mol": -27.1}], "the_first_cluster's_B3LYP-D4_atoms_Å": "Ru 0.000 0.000 0.000; F -1.004 1.241 -1.186; F -0.737 -1.454 -1.071; O 1.258 -0.980 0.612; O -1.251 -0.087 1.158; O 0.795 1.673 0.917; H 0.841 2.482 0.300; H 1.734 1.514 1.248; O 1.397 0.366 -1.643; H 2.349 0.412 -1.323; H 1.252 1.192 -2.191; O 4.011 -2.333 -0.886; H 4.810 -2.740 -1.253; H 3.336 -2.352 -1.618; O 0.923 3.758 -0.631; H 1.713 4.286 -0.441; H 1.041 3.424 -1.557; O 2.170 -2.100 -2.866; H 2.740 -1.737 -3.587; H 1.722 -1.308 -2.505; O 4.877 1.111 -3.239; H 4.602 0.946 -2.303; H 5.839 1.229 -3.219; O 3.906 0.401 -0.806; H 4.060 -0.573 -0.735; H 3.820 0.742 0.115; O 3.269 2.781 -4.708; H 3.915 2.250 -4.182; H 3.641 3.676 -4.740; O 3.859 -0.980 -4.741; H 3.375 -0.561 -5.469; H 4.260 -0.230 -4.240; O 3.260 1.232 1.725; H 3.309 0.439 2.332; H 3.686 1.964 2.196; O 3.306 -0.954 3.266; H 3.366 -1.764 2.696; H 4.074 -0.999 3.856; O -1.450 1.904 -3.766; H -2.120 2.604 -3.802; H -1.426 1.621 -2.826; O 3.356 -3.153 1.653; H 3.592 -2.904 0.726; H 4.003 -3.827 1.907; O 1.121 2.588 -3.065; H 1.849 2.703 -3.728; H 0.268 2.486 -3.545"}], "run_times": ["a search by a learned potential (OrbMol-v2, with a cheap continuum), with single points and forces by B3LYP-D4 in C-PCM water in PySCF, 4 runs (11 to 14 atoms): 120 to 221 s each on 8 vCPUs (AMD EPYC).", "relaxation of the likeliest forms by B3LYP-D4 in C-PCM water, in PySCF, 4 runs (11 to 12 atoms): 134 to 590 s each on 8 vCPUs (AMD EPYC).", "a search by a learned potential (OrbMol-v2, with a cheap continuum), with single points by B3LYP-D4 in C-PCM water in PySCF, 2 runs (2 to 3 atoms): 18 to 21 s each on 8 vCPUs (AMD EPYC).", "relaxation of the likeliest forms by B3LYP-D4 in C-PCM water, in PySCF, 2 runs (2 to 3 atoms): 16 to 17 s each on 4 vCPUs (AMD EPYC).", "vibrations by B3LYP-D4 in C-PCM water, in PySCF, 8 runs (2 to 11 atoms): 5 to 239 s each on 4 vCPUs (AMD EPYC, Intel Xeon).", "def2-TZVPD single points in PySCF, in four functionals in SMD water, and in ωB97M-V also in C-PCM and a vacuum, 15 runs (2 to 12 atoms): 9 to 351 s each on 4 vCPUs (AMD EPYC, Intel Xeon).", "a search for forms with more bound waters by a learned potential (OrbMol-v2, with a cheap continuum), with single points by B3LYP-D4 in C-PCM water in PySCF, 2 runs (11 to 12 atoms): 36 to 40 s each on 8 vCPUs (AMD EPYC).", "a search of outer waters by a learned potential (OrbMol-v2, with a cheap continuum), 10 runs (38 to 48 atoms): 374 to 901 s each on 32 vCPUs (AMD EPYC, Intel Xeon).", "relaxation with outer waters by B3LYP-D4 in C-PCM water, in PySCF, 17 runs (38 to 48 atoms): 313 to 2,167 s each on 16 vCPUs (AMD EPYC, Intel Xeon).", "a search of outer waters by a learned potential (OrbMol-v2, with a cheap continuum), with a closed-shell stand-in for the centre, 7 runs (44 to 48 atoms): 790 to 1,273 s each on 32 vCPUs (AMD EPYC).", "def2-TZVPD single points in PySCF, in three functionals in SMD water, 7 runs (44 to 48 atoms): 1,184 to 1,464 s each on 16 vCPUs (AMD EPYC, Intel Xeon).", "vibrations with outer waters by B3LYP-D4 in C-PCM water, in PySCF, 7 runs (38 to 47 atoms): 856 to 3,399 s each on 32 vCPUs (AMD EPYC).", "def2-TZVPD single points in PySCF, in three functionals in SMD water, 3 runs (38 atoms): 551 to 857 s each on 8 vCPUs (AMD EPYC, Intel Xeon)."]}